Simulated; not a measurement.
{"film": "amorphous In–Ga–Zn oxide (In:Ga:Zn = 2:2:1)", "defect": "one added H", "method": "Plane-wave PAW DFT in VASP 6.6.1, with the potentials In_d, Ga_d_GW, Zn, O and H, at 450 eV, in a periodic amorphous cell of about 72 metal atoms, made self-consistent at the one k-point (¼, ¼, ¼). Each run begins with a rough one in PBEsol, which in a charged cell gives a BRMIX warning, as it starts from neutral atoms. Every run is a single point at a structure that r²SCAN relaxed in our DFT code, in a cell that a learned potential had quenched. A defect's structure is a minimum from a search about one site. It needn't be the lowest there, nor its charge the stable one. The cell has one defect for about 100 O, and a uniform background cancels any charge. Its O are matched to the perfect film's by the least movement, which also names any vacant site, and a distance from the defect is from the nearest of that site and its H. r²SCAN and LAK are meta-GGAs, and HSE06 is a screened hybrid. A quadrupole coupling, as NMR sees it, is C_Q = eQV_zz/h, where V_zz is the largest principal value in size of the electric field gradient at the nucleus, with the atoms at rest and no spin. η is that tensor's asymmetry, from 0 to 1, and near 1 the sign of C_Q means little. Q is 2.85783 for ²H, −25.58 for ¹⁷O, 772 for ¹¹⁵In, 107 for ⁷¹Ga and 122 for ⁶⁷Zn, in mb (Pyykkö, Mol. Phys. 116, 1328, 2018), the last good to 8%. The cores are frozen, so their polarisation is left out. The atoms described are any H, any hydroxyl's O, the nearest metal to any H on metal and, where electrons are trapped, the nearby metal or pair of metals whose spheres gain most s electrons in r²SCAN. Beside an H, those must also match the metals that hold the electrons in our DFT code. If that leaves no O or no metal, the most changed one is added, which is that within 4 Å whose 1s level the defect moves most, up or down. In, Ga and Zn count as bonded to O within 2.65, 2.35 and 2.5 Å, and to H within 2.45, 2.2 and 2.25, and H to O within 1.3.", "film's_making": "The film is modelled by 8 cubic, periodic and stoichiometric cells of 168 atoms, with no surface and no hydrogen of their own. A learned potential cooled each from a melt, at 10 K/ps from 1,900 to 700 K, at no pressure. r²SCAN relaxed the cells to zero pressure, though a cube keeps a shear stress of about 1 GPa, and aged them: it put a vacancy (neutral, and +2) or a proton at each O, or a hydride beside each metal atom, relaxed, undid that and relaxed again, and kept any form that was over 0.04 eV lower with no O–O or metal–metal bond. A wider search can still find lower ones. A sputtered or ALD film isn't made so, and its structure may differ.", "known_errors": "Against PySCF's r²SCAN with all electrons in 11 small molecules, the gradients at In, Ga and Zn were on average 10 to 12% too small with the usual potentials, and 2 to 4% with semicore ones, which free the next s and p shells. With either they were about 4% too small at O, and 3% too large at H. In four cells of amorphous InGaZnO₄, semicore potentials raised In's by 10%, Ga's by 9% and Zn's by 4%. No value here is corrected for that. In five defects' cells with the usual potentials, a cutoff of 600 eV or four k-points moved an element's in r²SCAN by under 1% on average. No larger cell was tried, and no second code has repeated a film.", "lab_check": "Against seven measured couplings of Zn, Ga and O in crystalline oxides and hydroxides, r²SCAN's median miss was 20%, which misses our bar of 15%, LAK's 20% and HSE06's 18%. r²SCAN's were 20 to 26% too small at three Ga, 43% at the one Zn, and up to 17% too large at three O. With semicore potentials, which we tried afterwards, its median miss was 18%. We found none at In or H, or in a film.", "series": "Quadrupole couplings: added H atoms in amorphous In–Ga–Zn oxide (In:Ga:Zn = 2:2:1)", "cell": {"name": "cell 7, site 156", "atoms_with_no_defect": "In28 Ga28 Zn14 O98", "side_Å": 12.85, "film's_density_g/cm³": 5.88}, "charge": "+1", "hydrogen_is": "a hydroxyl", "atoms_within_4_Å_of_the_defect_or_described_below,_by_their_numbers_in_this_cell,_xyz_in_Å": "H 168: 0.00 0.00 0.00; O 81: -0.01 -0.01 0.97; O 89: -0.09 0.43 -2.08; Ga 50: 1.32 1.47 -1.32; O 120: 0.30 -2.23 -0.83; In 13: -1.23 -1.95 0.84; Ga 37: -0.64 1.84 1.52; O 104: 0.64 2.44 0.11; O 156: -2.49 -0.47 -0.07; Zn 58: 1.73 -0.52 1.88; O 115: 2.72 0.46 -0.79; Ga 34: 0.26 -1.52 -2.51; O 140: -2.09 1.14 2.51; O 90: -1.88 2.89 0.44; Ga 28: -2.96 -0.96 -1.78; O 110: 0.63 -0.47 3.52; O 122: 2.52 -2.25 1.27; Ga 29: 1.43 -3.36 0.10; O 136: 0.13 -3.39 1.50; Ga 44: -1.19 1.38 -3.26; O 147: -1.72 -2.02 -2.64; O 84: 2.04 -1.17 -3.00; In 17: -3.57 1.00 0.99; Zn 62: -0.70 3.66 -0.95; O 119: 0.39 2.56 2.86; O 137: 3.18 0.80 2.09", "nuclei": [{"nucleus": "²H of atom 168", "is": "a hydroxyl's H", "neighbours_(and_how_many_O_each_metal_has)": "nearest O at 0.971 and 2.12 Å; its O has Zn at 2.02 Å (4 O), Ga at 2.03 Å (5 O), In at 2.30 Å (6 O)", "C_Q_MHz": {"r²SCAN": 0.274, "LAK": 0.274, "HSE06": 0.276}, "η": {"r²SCAN": 0.07, "LAK": 0.07, "HSE06": 0.06}}, {"nucleus": "¹⁷O of atom 81", "is": "a hydroxyl's O", "neighbours_(and_how_many_O_each_metal_has)": "Zn at 2.02 Å (4 O), Ga at 2.03 Å (5 O), In at 2.30 Å (6 O); H at 0.971 Å", "from_the_defect_Å": 0.97, "in_the_perfect_film": "Ga at 1.89 Å (4 O), Zn at 2.00 Å (4 O), Ga at 2.03 Å (5 O), In at 2.24 Å (6 O)", "moved_from_there_Å": 0.12, "in_the_perfect_film_in_r²SCAN": {"C_Q_MHz": 1.65, "η": 0.36}, "C_Q_MHz": {"r²SCAN": -5.68, "LAK": -5.99, "HSE06": -5.68}, "η": {"r²SCAN": 0.48, "LAK": 0.44, "HSE06": 0.49}}, {"nucleus": "⁶⁷Zn of atom 62", "is": "the most changed metal within 4 Å", "neighbours": "O at 1.95, 1.98, 2.02 and 2.10 Å; nearest metal Ga at 2.97 Å", "from_the_defect_Å": 3.84, "in_the_perfect_film": "O at 1.93, 1.95, 2.02 and 2.09 Å; nearest metal Zn at 2.92 Å", "moved_from_there_Å": 0.74, "in_the_perfect_film_in_r²SCAN": {"C_Q_MHz": -18.6, "η": 0.64}, "C_Q_MHz": {"r²SCAN": 26.7, "LAK": 27.3, "HSE06": 26.9}, "η": {"r²SCAN": 0.7, "LAK": 0.69, "HSE06": 0.72}}], "other_atoms_within_4_Å": {"columns": "the atom (and its neighbours), its distance from the defect in Å, C_Q in MHz in the perfect film in r²SCAN, the same here in r²SCAN, LAK and HSE06, and η here in r²SCAN", "rows": ["O 89 (Ga3) 2.12 6.46 5.53 5.19 5.72 0.30", "Ga 50 (4 O) 2.38 15.8 -11.1 -11.1 -11.6 0.48", "O 120 (InGa2) 2.40 4.44 4.60 4.30 4.81 0.70", "In 13 (6 O) 2.46 -199 -194 -193 -205 0.67", "Ga 37 (5 O) 2.47 14.6 16.8 17.1 17.6 0.53", "O 104 (InGa2Zn) 2.52 -2.88 -3.22 -3.08 -3.31 0.38", "O 156 (In2Ga) 2.53 5.99 5.81 5.37 6.06 0.23", "Zn 58 (4 O) 2.60 -11.8 14.8 15.2 15.0 0.58", "O 115 (In2Ga) 2.87 4.17 -3.63 -3.47 -3.72 0.81", "Ga 34 (5 O) 2.95 -16.5 16.7 16.8 17.2 0.82", "O 140 (In2GaZn) 3.46 1.21 1.54 1.42 1.70 0.57", "O 90 (InGa2Zn, was InGa2) 3.47 -4.83 -3.85 -3.70 -3.97 0.51", "Ga 28 (4 O) 3.58 18.0 17.2 17.2 17.7 0.71", "O 110 (In2Zn) 3.61 6.25 6.25 5.77 6.55 0.39", "O 122 (InGaZn2) 3.61 -1.58 -1.57 -1.52 -1.58 0.68", "Ga 29 (5 O) 3.66 -7.7 -8.4 -8.4 -8.7 0.25", "O 136 (In2Ga) 3.71 5.05 5.04 4.64 5.32 0.72", "Ga 44 (4 O) 3.73 20.0 17.9 17.9 18.4 0.67", "O 147 (Ga3) 3.74 3.25 4.09 3.81 4.25 0.12", "O 84 (InGa2) 3.81 3.34 4.09 3.68 4.36 0.40", "In 17 (6 O) 3.83 146 233 232 245 0.30", "O 119 (InGaZn) 3.86 4.93 4.87 4.48 5.10 0.39", "O 137 (InGaZn) 3.89 4.05 3.77 3.49 3.93 0.69"]}, "run_times": ["r²SCAN ground state, with core levels and field gradients, in VASP, 2 runs (168 to 169 atoms): 562 to 848 s each on 16 vCPUs (AMD EPYC, Intel Xeon).", "LAK ground state, with core levels and field gradients, in VASP (169 atoms): 1,797 s on 16 vCPUs (AMD EPYC).", "HSE06 ground state, with core levels and field gradients, in VASP (169 atoms): 3,286 s on 16 vCPUs (AMD EPYC)."]}